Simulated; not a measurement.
{"formula": "Na3Sc2SbS6", "space_group": "C2/m", "property": "Bader charges", "method": {"name": "r²SCAN, with Bader's analysis of the density", "program": "our DFT code", "known_error": "In our tests on over 100 crystals, our DFT code's and VASP's mean charges of an element differed by 0.01 e in the median, and by about 0.3 e at most, in perchlorates, where our DFT code's match a calculation with all the electrons."}, "notes": ["A Bader charge is not an oxidation state: in a salt it's usually smaller, and in an alloy it also counts how the atoms share the space.", "Our own script averages the atoms' charges, and gives any maximum of the density on a bond between two like atoms of a non-metal or metalloid to those atoms.", "The values leave out spin–orbit coupling.", "The remaining notes are on the crystal's structure and ground state.", "The gap in r²SCAN is typically 20 to 30% too narrow, by our tests."], "structure": {"cell": {"a": 6.656, "b": 11.535, "c": 6.934, "beta": 108.74}, "sites": [["Na", "2a", 0, 0, 0], ["Na", "4g", 0, 0.3371, 0], ["Sc", "4h", 0, 0.1672, 0.5], ["Sb", "2d", 0, 0.5, 0.5], ["S", "4i", 0.2272, 0, 0.7201], ["S", "8j", 0.2467, 0.3269, 0.7202]], "relaxed_in": "r²SCAN", "starting_structure": "a calculated one from the Alexandria database"}, "values": {"mean_charges_e": {"Na": 0.86, "Sc": 1.88, "Sb": 1.35, "S": -1.28}, "mean_basin_volumes_Å3": {"Na": 9.2, "Sc": 10.3, "Sb": 19.1, "S": 30.8}}, "ground_state": {"method": "r²SCAN", "program": "our DFT code", "energy_above_hull_meV_per_atom": 21, "magnetic_order": "none"}, "run_times": {"this_property": ["Our DFT code, r²SCAN single point with Bader charges (12 atoms, 180 k-points): 26 s on 4 vCPUs (Intel Xeon)."]}}